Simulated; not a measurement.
{"material": "amorphous La₂O₃ on GaN", "family": "amorphous insulators on GaN and silicon carbide", "design": {"channel": "GaN", "host": "La", "guest": null, "share": 0.3, "nitrogen": 0}, "what": "one periodic stack of amorphous La₂O₃ and GaN(0001), with two interfaces", "formula": "Ga120La38H18N120O66", "method": "Quenched from the melt with the learned potential PET-MAD, and partly relaxed in r²SCAN with the channel's inner planes held. The barriers use this stack's line-up, HSE06 edges for the channel, and dielectric-dependent PBE0 edges for the vibrating glass. The channel is two mirrored halves, whose backs are capped with hydrogen and face each other across a gap.", "check_against_measurements": {"summary": "Barriers for holes were compared with 18 photoemission values from three groups, mostly of simple oxides on GaN. A change of insulator within one group's values was 0.63 eV off, against 1.03 eV for predicting no change, but among the metal oxides alone it was hardly better than predicting no change. Barriers for electrons failed the same check (1.6 eV off, no better than no change), and oxynitrides, the interface's own dipole and the other properties are unchecked.", "properties": {"barrier for holes": {"bar": "missed, with an error in a change of 0.63 eV, where 0.5 was allowed and predicting no change gives 1.03", "least_change_taken_as_resolved": "0.65 eV"}}, "failed": {"barrier for electrons": "an error in a change of 1.63 eV, against a bar of 0.50 and 1.60 for predicting no change"}}, "caveats": ["The hybrid's gaps of these glasses can miss those of real films by about 2 eV either way. Silica's is 9.9 eV against a measured 8.9 (Afanas'ev and Stesmans, 2000), and MgO's barriers on GaN are 2.3 eV for holes and 0.1 for electrons, against a measured 1.2 and 2.8 (Supardan and colleagues, 2019)."], "caution": "Some of these results are doubtful; see the notes after them.", "against_photoemission": "In this design's mean, the barrier for holes is 0.65 eV below one group's measured value.", "quench_ps": 13.8, "barriers_ev": {"electrons": 1.668, "holes": 0.243}, "r2scan_gap_at_one_k_point_ev": 2.249, "largest_force_left_ev_angstrom": 0.251, "structure_from_learned_potential": {"lattice_angstrom": [[9.567, 5.524, 0.0], [-9.567, 5.524, 0.0], [0.0, 0.0, 48.287]], "sites_fractional": [["Ga", 0.007, 0.4994, 0.5721], ["Ga", 0.1595, 0.8269, 0.5852], ["Ga", 0.9995, 0.9973, 0.5841], ["Ga", 0.1655, 0.3296, 0.5825], ["Ga", 0.3409, 0.6716, 0.5828], ["Ga", 0.3366, 0.1741, 0.5829], ["Ga", 0.4997, 0.4995, 0.5728], ["Ga", 0.6721, 0.8308, 0.5808], ["Ga", 0.4974, 0.0062, 0.5844], ["Ga", 0.6738, 0.3536, 0.5794], ["Ga", 0.819, 0.6433, 0.5807], ["Ga", 0.8275, 0.1678, 0.5833], ["N", 0.1731, 0.6698, 0.5684], ["N", 0.3263, 0.9982, 0.5703], ["N", 0.1655, 0.1639, 0.5688], ["N", 0.3316, 0.4998, 0.5681], ["N", 0.5058, 0.8403, 0.5692], ["N", 0.5007, 0.3337, 0.5659], ["N", 0.6672, 0.6641, 0.5658], ["N", 0.8356, 0.0036, 0.5692], ["N", 0.6635, 0.1753, 0.5695], ["N", 0.8438, 0.5001, 0.5636], ["N", 0.9895, 0.8221, 0.5706], ["N", 0.9996, 0.3284, 0.5678], ["Ga", 0.17, 0.6705, 0.5268], ["Ga", 0.3326, 0.9998, 0.5289], ["Ga", 0.1664, 0.1654, 0.5281], ["Ga", 0.3309, 0.5, 0.5267], ["Ga", 0.5014, 0.8354, 0.5282], ["Ga", 0.4993, 0.3308, 0.5257], ["Ga", 0.6685, 0.6685, 0.5256], ["Ga", 0.8347, 0.001, 0.5282], ["Ga", 0.666, 0.1669, 0.5282], ["Ga", 0.8331, 0.5001, 0.5244], ["Ga", 0.9993, 0.8325, 0.5287], ["Ga", 0.9993, 0.3297, 0.5266], ["N", 0.0, 0.5, 0.514], ["N", 0.1667, 0.8333, 0.514], ["N", 0.0, 0.0, 0.514], ["N", 0.1667, 0.3333, 0.514], ["N", 0.3333, 0.6667, 0.514], ["N", 0.3333, 0.1667, 0.514], ["N", 0.5, 0.5, 0.514], ["N", 0.6667, 0.8333, 0.514], ["N", 0.5, 0.0, 0.514], ["N", 0.6667, 0.3333, 0.514], ["N", 0.8333, 0.6667, 0.514], ["N", 0.8333, 0.1667, 0.514], ["Ga", 0.0, 0.5, 0.4735], ["Ga", 0.1667, 0.8333, 0.4735], ["Ga", 0.0, 0.0, 0.4735], ["Ga", 0.1667, 0.3333, 0.4735], ["Ga", 0.3333, 0.6667, 0.4735], ["Ga", 0.3333, 0.1667, 0.4735], ["Ga", 0.5, 0.5, 0.4735], ["Ga", 0.6667, 0.8333, 0.4735], ["Ga", 0.5, 0.0, 0.4735], ["Ga", 0.6667, 0.3333, 0.4735], ["Ga", 0.8333, 0.6667, 0.4735], ["Ga", 0.8333, 0.1667, 0.4735], ["N", 0.1667, 0.6667, 0.4602], ["N", 0.3333, 1.0, 0.4602], ["N", 0.1667, 0.1667, 0.4602], ["N", 0.3333, 0.5, 0.4602], ["N", 0.5, 0.8333, 0.4602], ["N", 0.5, 0.3333, 0.4602], ["N", 0.6667, 0.6667, 0.4602], ["N", 0.8333, 1.0, 0.4602], ["N", 0.6667, 0.1667, 0.4602], ["N", 0.8333, 0.5, 0.4602], ["N", 0.0, 0.8333, 0.4602], ["N", 1.0, 0.3333, 0.4602], ["Ga", 0.1667, 0.6667, 0.4197], ["Ga", 0.3333, 1.0, 0.4197], ["Ga", 0.1667, 0.1667, 0.4197], ["Ga", 0.3333, 0.5, 0.4197], ["Ga", 0.5, 0.8333, 0.4197], ["Ga", 0.5, 0.3333, 0.4197], ["Ga", 0.6667, 0.6667, 0.4197], ["Ga", 0.8333, 1.0, 0.4197], ["Ga", 0.6667, 0.1667, 0.4197], ["Ga", 0.8333, 0.5, 0.4197], ["Ga", 0.0, 0.8333, 0.4197], ["Ga", 1.0, 0.3333, 0.4197], ["N", 0.0, 0.5, 0.4064], ["N", 0.1667, 0.8333, 0.4064], ["N", 0.0, 0.0, 0.4064], ["N", 0.1667, 0.3333, 0.4064], ["N", 0.3333, 0.6667, 0.4064], ["N", 0.3333, 0.1667, 0.4064], ["N", 0.5, 0.5, 0.4064], ["N", 0.6667, 0.8333, 0.4064], ["N", 0.5, 0.0, 0.4064], ["N", 0.6667, 0.3333, 0.4064], ["N", 0.8333, 0.6667, 0.4064], ["N", 0.8333, 0.1667, 0.4064], ["Ga", 0.0, 0.5, 0.3659], ["Ga", 0.1667, 0.8333, 0.3659], ["Ga", 0.0, 0.0, 0.3659], ["Ga", 0.1667, 0.3333, 0.3659], ["Ga", 0.3333, 0.6667, 0.3659], ["Ga", 0.3333, 0.1667, 0.3659], ["Ga", 0.5, 0.5, 0.3659], ["Ga", 0.6667, 0.8333, 0.3659], ["Ga", 0.5, 0.0, 0.3659], ["Ga", 0.6667, 0.3333, 0.3659], ["Ga", 0.8333, 0.6667, 0.3659], ["Ga", 0.8333, 0.1667, 0.3659], ["N", 0.1667, 0.6667, 0.3527], ["N", 0.3333, 1.0, 0.3527], ["N", 0.1667, 0.1667, 0.3527], ["N", 0.3333, 0.5, 0.3527], ["N", 0.5, 0.8333, 0.3527], ["N", 0.5, 0.3333, 0.3527], ["N", 0.6667, 0.6667, 0.3527], ["N", 0.8333, 1.0, 0.3527], ["N", 0.6667, 0.1667, 0.3527], ["N", 0.8333, 0.5, 0.3527], ["N", 0.0, 0.8333, 0.3527], ["N", 1.0, 0.3333, 0.3527], ["H", 0.3333, 1.0, 0.3315], ["H", 0.1667, 0.1667, 0.3315], ["H", 0.3333, 0.5, 0.3315], ["H", 0.5, 0.8333, 0.3315], ["H", 0.6667, 0.6667, 0.3315], ["H", 0.6667, 0.1667, 0.3315], ["H", 0.8333, 0.5, 0.3315], ["H", 0.0, 0.8333, 0.3315], ["H", 1.0, 0.3333, 0.3315], ["Ga", 0.0014, 0.5008, 0.0091], ["Ga", 0.175, 0.8298, 0.0003], ["Ga", 0.9963, 0.9972, 0.9992], ["Ga", 0.1686, 0.3326, 0.0093], ["Ga", 0.3218, 0.6483, 0.9994], ["Ga", 0.3345, 0.1608, 0.9978], ["Ga", 0.4982, 0.4925, 0.9999], ["Ga", 0.6619, 0.8261, 0.9956], ["Ga", 0.5048, 0.9997, 0.998], ["Ga", 0.6666, 0.3298, 0.9983], ["Ga", 0.8442, 0.6712, 0.9971], ["Ga", 0.8374, 0.1678, 0.9988], ["N", 0.1683, 0.6637, 0.0156], ["N", 0.3385, 0.9997, 0.0129], ["N", 0.1669, 0.1634, 0.0129], ["N", 0.3369, 0.4963, 0.0156], ["N", 0.4937, 0.8233, 0.0108], ["N", 0.4999, 0.3267, 0.0127], ["N", 0.67, 0.6635, 0.0109], ["N", 0.8278, 0.9954, 0.0119], ["N", 0.6714, 0.1667, 0.0125], ["N", 0.8328, 0.4994, 0.0128], ["N", 0.007, 0.8351, 0.0126], ["N", 0.0012, 0.3327, 0.0152], ["Ga", 0.1694, 0.669, 0.0556], ["Ga", 0.335, 0.0006, 0.0533], ["Ga", 0.1671, 0.1631, 0.0544], ["Ga", 0.3364, 0.5024, 0.0556], ["Ga", 0.5002, 0.8328, 0.0523], ["Ga", 0.4996, 0.332, 0.0532], ["Ga", 0.6677, 0.6674, 0.0524], ["Ga", 0.8316, 0.9985, 0.0528], ["Ga", 0.6667, 0.1664, 0.0531], ["Ga", 0.83, 0.5001, 0.0542], ["Ga", 0.0007, 0.8331, 0.0532], ["Ga", 0.9979, 0.3312, 0.0562], ["N", 0.0, 0.5, 0.067], ["N", 0.1667, 0.8333, 0.067], ["N", 0.0, 0.0, 0.067], ["N", 0.1667, 0.3333, 0.067], ["N", 0.3333, 0.6667, 0.067], ["N", 0.3333, 0.1667, 0.067], ["N", 0.5, 0.5, 0.067], ["N", 0.6667, 0.8333, 0.067], ["N", 0.5, 0.0, 0.067], ["N", 0.6667, 0.3333, 0.067], ["N", 0.8333, 0.6667, 0.067], ["N", 0.8333, 0.1667, 0.067], ["Ga", 0.0, 0.5, 0.1076], ["Ga", 0.1667, 0.8333, 0.1076], ["Ga", 0.0, 0.0, 0.1076], ["Ga", 0.1667, 0.3333, 0.1076], ["Ga", 0.3333, 0.6667, 0.1076], ["Ga", 0.3333, 0.1667, 0.1076], ["Ga", 0.5, 0.5, 0.1076], ["Ga", 0.6667, 0.8333, 0.1076], ["Ga", 0.5, 0.0, 0.1076], ["Ga", 0.6667, 0.3333, 0.1076], ["Ga", 0.8333, 0.6667, 0.1076], ["Ga", 0.8333, 0.1667, 0.1076], ["N", 0.1667, 0.6667, 0.1208], ["N", 0.3333, 1.0, 0.1208], ["N", 0.1667, 0.1667, 0.1208], ["N", 0.3333, 0.5, 0.1208], ["N", 0.5, 0.8333, 0.1208], ["N", 0.5, 0.3333, 0.1208], ["N", 0.6667, 0.6667, 0.1208], ["N", 0.8333, 1.0, 0.1208], ["N", 0.6667, 0.1667, 0.1208], ["N", 0.8333, 0.5, 0.1208], ["N", 0.0, 0.8333, 0.1208], ["N", 1.0, 0.3333, 0.1208], ["Ga", 0.1667, 0.6667, 0.1614], ["Ga", 0.3333, 1.0, 0.1614], ["Ga", 0.1667, 0.1667, 0.1614], ["Ga", 0.3333, 0.5, 0.1614], ["Ga", 0.5, 0.8333, 0.1614], ["Ga", 0.5, 0.3333, 0.1614], ["Ga", 0.6667, 0.6667, 0.1614], ["Ga", 0.8333, 1.0, 0.1614], ["Ga", 0.6667, 0.1667, 0.1614], ["Ga", 0.8333, 0.5, 0.1614], ["Ga", 0.0, 0.8333, 0.1614], ["Ga", 1.0, 0.3333, 0.1614], ["N", 0.0, 0.5, 0.1746], ["N", 0.1667, 0.8333, 0.1746], ["N", 0.0, 0.0, 0.1746], ["N", 0.1667, 0.3333, 0.1746], ["N", 0.3333, 0.6667, 0.1746], ["N", 0.3333, 0.1667, 0.1746], ["N", 0.5, 0.5, 0.1746], ["N", 0.6667, 0.8333, 0.1746], ["N", 0.5, 0.0, 0.1746], ["N", 0.6667, 0.3333, 0.1746], ["N", 0.8333, 0.6667, 0.1746], ["N", 0.8333, 0.1667, 0.1746], ["Ga", 0.0, 0.5, 0.2151], ["Ga", 0.1667, 0.8333, 0.2151], ["Ga", 0.0, 0.0, 0.2151], ["Ga", 0.1667, 0.3333, 0.2151], ["Ga", 0.3333, 0.6667, 0.2151], ["Ga", 0.3333, 0.1667, 0.2151], ["Ga", 0.5, 0.5, 0.2151], ["Ga", 0.6667, 0.8333, 0.2151], ["Ga", 0.5, 0.0, 0.2151], ["Ga", 0.6667, 0.3333, 0.2151], ["Ga", 0.8333, 0.6667, 0.2151], ["Ga", 0.8333, 0.1667, 0.2151], ["N", 0.1667, 0.6667, 0.2284], ["N", 0.3333, 1.0, 0.2284], ["N", 0.1667, 0.1667, 0.2284], ["N", 0.3333, 0.5, 0.2284], ["N", 0.5, 0.8333, 0.2284], ["N", 0.5, 0.3333, 0.2284], ["N", 0.6667, 0.6667, 0.2284], ["N", 0.8333, 1.0, 0.2284], ["N", 0.6667, 0.1667, 0.2284], ["N", 0.8333, 0.5, 0.2284], ["N", 0.0, 0.8333, 0.2284], ["N", 1.0, 0.3333, 0.2284], ["H", 0.3333, 1.0, 0.2495], ["H", 0.1667, 0.1667, 0.2495], ["H", 0.3333, 0.5, 0.2495], ["H", 0.5, 0.8333, 0.2495], ["H", 0.6667, 0.6667, 0.2495], ["H", 0.6667, 0.1667, 0.2495], ["H", 0.8333, 0.5, 0.2495], ["H", 0.0, 0.8333, 0.2495], ["H", 1.0, 0.3333, 0.2495], ["O", 0.3161, 0.0816, 0.728], ["O", 0.8948, 0.2164, 0.9626], ["La", 0.8868, 0.3959, 0.9347], ["La", 0.4684, 0.8388, 0.7811], ["La", 0.7482, 0.1525, 0.7676], ["O", 0.7978, 0.9851, 0.8765], ["O", 0.0337, 0.8811, 0.6823], ["La", 0.8693, 0.7879, 0.648], ["O", 0.6865, 0.7922, 0.6173], ["O", 0.3366, 0.95, 0.9153], ["O", 0.0503, 0.8293, 0.8897], ["O", 0.7622, 0.243, 0.8155], ["O", 0.1399, 0.798, 0.6232], ["O", 0.3793, 0.4204, 0.6998], ["O", 0.4124, 0.5181, 0.8465], ["O", 0.7167, 0.1495, 0.6795], ["La", 0.5781, 0.878, 0.6443], ["O", 0.3127, 0.1457, 0.9594], ["O", 0.1173, 0.6671, 0.8439], ["O", 0.5936, 0.7373, 0.805], ["La", 0.6597, 0.5818, 0.9358], ["O", 0.9736, 0.3188, 0.7595], ["O", 0.7579, 0.4705, 0.9081], ["La", 0.4664, 0.6425, 0.7152], ["O", 0.8573, 0.0172, 0.7709], ["O", 0.5991, 0.9154, 0.7356], ["O", 0.4559, 0.8856, 0.8336], ["La", 0.9183, 0.3509, 0.7041], ["O", 0.9502, 0.6435, 0.7885], ["O", 0.5022, 0.3256, 0.8122], ["La", 0.3503, 0.4048, 0.6488], ["La", 0.1812, 0.4834, 0.8536], ["La", 0.0614, 0.198, 0.7951], ["La", 0.204, 0.654, 0.655], ["La", 0.4964, 0.119, 0.8292], ["La", 0.135, 0.8371, 0.8086], ["La", 0.1154, 0.5519, 0.7687], ["O", 0.6316, 0.511, 0.7658], ["O", 0.9963, 0.9451, 0.8136], ["O", 0.7512, 0.5573, 0.841], ["O", 0.3738, 0.7126, 0.8888], ["O", 0.2453, 0.8036, 0.7708], ["O", 0.7974, 0.9295, 0.6668], ["O", 0.3755, 0.2313, 0.6193], ["La", 0.5252, 0.1738, 0.926], ["O", 0.3551, 0.6736, 0.6202], ["O", 0.1867, 0.4506, 0.8062], ["La", 0.5399, 0.4192, 0.8684], ["O", 0.2622, 0.2694, 0.7689], ["O", 0.4609, 0.4659, 0.9629], ["O", 0.018, 0.5846, 0.7258], ["La", 0.3921, 0.7873, 0.9399], ["La", 0.2865, 0.8557, 0.8725], ["La", 0.5119, 0.0594, 0.7056], ["La", 0.8307, 0.0257, 0.9323], ["O", 0.3577, 0.6158, 0.7605], ["O", 0.7211, 0.4946, 0.6091], ["O", 0.0104, 0.9928, 0.6224], ["La", 0.2602, 0.3005, 0.9383], ["O", 0.2016, 0.1957, 0.6667], ["La", 0.2623, 0.0264, 0.649], ["O", 0.9182, 0.8088, 0.7408], ["O", 0.4203, 0.6875, 0.6727], ["O", 0.5844, 0.2104, 0.8717], ["La", 0.2069, 0.2177, 0.7145], ["O", 0.6864, 0.6849, 0.7037], ["O", 0.5088, 0.0786, 0.7807], ["O", 0.98, 0.1623, 0.7052], ["O", 0.6531, 0.8171, 0.9568], ["O", 0.2024, 0.8066, 0.9639], ["La", 0.4244, 0.4964, 0.7969], ["O", 0.0429, 0.2307, 0.8459], ["O", 0.0897, 0.4241, 0.6712], ["O", 0.2657, 0.5811, 0.9639], ["La", 0.9786, 0.1682, 0.6511], ["O", 0.8155, 0.1802, 0.6208], ["La", 0.8141, 0.7973, 0.7846], ["La", 0.671, 0.2767, 0.6463], ["O", 0.2554, 0.0125, 0.8432], ["O", 0.7565, 0.1824, 0.914], ["La", 0.5711, 0.7637, 0.8595], ["La", 0.8225, 0.9305, 0.7154], ["La", 0.8117, 0.2032, 0.8664], ["O", 0.1644, 0.3395, 0.62], ["O", 0.0816, 0.1142, 0.9098], ["La", 0.7546, 0.4518, 0.8024], ["O", 0.4955, 0.017, 0.6225], ["O", 0.8743, 0.6816, 0.9594], ["O", 0.9826, 0.4269, 0.8852], ["O", 0.432, 0.331, 0.9109], ["La", 0.4621, 0.2437, 0.7614], ["La", 0.1332, 0.8361, 0.7207], ["La", 0.0366, 0.0287, 0.8657], ["O", 0.9971, 0.01, 0.9617], ["La", 0.1094, 0.9081, 0.9371], ["O", 0.5251, 0.0085, 0.9603], ["La", 0.9148, 0.6038, 0.8741], ["La", 0.7708, 0.5518, 0.722], ["O", 0.7998, 0.454, 0.6804], ["O", 0.6825, 0.3452, 0.9605], ["O", 0.6365, 0.6421, 0.8902], ["O", 0.2997, 0.8682, 0.6841], ["O", 0.4749, 0.179, 0.6721], ["O", 0.6765, 0.2797, 0.7373]]}, "structure_after_r2scan": {"lattice_angstrom": [[9.567, 5.524, 0.0], [-9.567, 5.524, 0.0], [0.0, 0.0, 48.287]], "sites_fractional": [["Ga", 0.0069, 0.4997, 0.5737], ["Ga", 0.158, 0.8272, 0.5851], ["Ga", 0.9954, 0.9986, 0.5847], ["Ga", 0.1683, 0.3333, 0.5827], ["Ga", 0.3419, 0.67, 0.5852], ["Ga", 0.3319, 0.1719, 0.5826], ["Ga", 0.5154, 0.5004, 0.5786], ["Ga", 0.6681, 0.8326, 0.581], ["Ga", 0.4935, 0.008, 0.5829], ["Ga", 0.6662, 0.3491, 0.5778], ["Ga", 0.817, 0.6508, 0.5798], ["Ga", 0.8241, 0.1692, 0.5828], ["N", 0.1737, 0.669, 0.569], ["N", 0.3219, 0.9977, 0.5695], ["N", 0.1619, 0.1641, 0.5688], ["N", 0.3424, 0.5022, 0.57], ["N", 0.5016, 0.8406, 0.5694], ["N", 0.4944, 0.3291, 0.5651], ["N", 0.6672, 0.6705, 0.5651], ["N", 0.8324, 0.0046, 0.5691], ["N", 0.6613, 0.1749, 0.568], ["N", 0.8423, 0.5017, 0.5655], ["N", 0.9898, 0.8255, 0.5703], ["N", 0.9993, 0.3297, 0.5677], ["Ga", 0.1704, 0.6703, 0.5276], ["Ga", 0.3317, 0.9999, 0.5287], ["Ga", 0.1658, 0.1656, 0.5285], ["Ga", 0.3341, 0.5006, 0.5285], ["Ga", 0.5005, 0.8349, 0.5287], ["Ga", 0.4979, 0.3318, 0.5258], ["Ga", 0.6666, 0.6678, 0.5258], ["Ga", 0.834, 0.0007, 0.5285], ["Ga", 0.6656, 0.1667, 0.5277], ["Ga", 0.8337, 0.5005, 0.5254], ["Ga", 0.9991, 0.8332, 0.5289], ["Ga", 0.9998, 0.3303, 0.5269], ["N", 0.0, 0.5, 0.514], ["N", 0.1667, 0.8333, 0.514], ["N", 0.0, 0.0, 0.514], ["N", 0.1667, 0.3333, 0.514], ["N", 0.3333, 0.6667, 0.514], ["N", 0.3333, 0.1667, 0.514], ["N", 0.5, 0.5, 0.514], ["N", 0.6667, 0.8333, 0.514], ["N", 0.5, 0.0, 0.514], ["N", 0.6667, 0.3333, 0.514], ["N", 0.8333, 0.6667, 0.514], ["N", 0.8333, 0.1667, 0.514], ["Ga", 0.0, 0.5, 0.4735], ["Ga", 0.1667, 0.8333, 0.4735], ["Ga", 0.0, 0.0, 0.4735], ["Ga", 0.1667, 0.3333, 0.4735], ["Ga", 0.3333, 0.6667, 0.4735], ["Ga", 0.3333, 0.1667, 0.4735], ["Ga", 0.5, 0.5, 0.4735], ["Ga", 0.6667, 0.8333, 0.4735], ["Ga", 0.5, 0.0, 0.4735], ["Ga", 0.6667, 0.3333, 0.4735], ["Ga", 0.8333, 0.6667, 0.4735], ["Ga", 0.8333, 0.1667, 0.4735], ["N", 0.1667, 0.6667, 0.4602], ["N", 0.3333, 1.0, 0.4602], ["N", 0.1667, 0.1667, 0.4602], ["N", 0.3333, 0.5, 0.4602], ["N", 0.5, 0.8333, 0.4602], ["N", 0.5, 0.3333, 0.4602], ["N", 0.6667, 0.6667, 0.4602], ["N", 0.8333, 1.0, 0.4602], ["N", 0.6667, 0.1667, 0.4602], ["N", 0.8333, 0.5, 0.4602], ["N", 0.0, 0.8333, 0.4602], ["N", 1.0, 0.3333, 0.4602], ["Ga", 0.1667, 0.6667, 0.4197], ["Ga", 0.3333, 1.0, 0.4197], ["Ga", 0.1667, 0.1667, 0.4197], ["Ga", 0.3333, 0.5, 0.4197], ["Ga", 0.5, 0.8333, 0.4197], ["Ga", 0.5, 0.3333, 0.4197], ["Ga", 0.6667, 0.6667, 0.4197], ["Ga", 0.8333, 1.0, 0.4197], ["Ga", 0.6667, 0.1667, 0.4197], ["Ga", 0.8333, 0.5, 0.4197], ["Ga", 0.0, 0.8333, 0.4197], ["Ga", 1.0, 0.3333, 0.4197], ["N", 0.0, 0.5, 0.4064], ["N", 0.1667, 0.8333, 0.4064], ["N", 0.0, 0.0, 0.4064], ["N", 0.1667, 0.3333, 0.4064], ["N", 0.3333, 0.6667, 0.4064], ["N", 0.3333, 0.1667, 0.4064], ["N", 0.5, 0.5, 0.4064], ["N", 0.6667, 0.8333, 0.4064], ["N", 0.5, 0.0, 0.4064], ["N", 0.6667, 0.3333, 0.4064], ["N", 0.8333, 0.6667, 0.4064], ["N", 0.8333, 0.1667, 0.4064], ["Ga", 0.0, 0.5, 0.3659], ["Ga", 0.1667, 0.8333, 0.3659], ["Ga", 0.0, 0.0, 0.3659], ["Ga", 0.1667, 0.3333, 0.3659], ["Ga", 0.3333, 0.6667, 0.3659], ["Ga", 0.3333, 0.1667, 0.3659], ["Ga", 0.5, 0.5, 0.3659], ["Ga", 0.6667, 0.8333, 0.3659], ["Ga", 0.5, 0.0, 0.3659], ["Ga", 0.6667, 0.3333, 0.3659], ["Ga", 0.8333, 0.6667, 0.3659], ["Ga", 0.8333, 0.1667, 0.3659], ["N", 0.1667, 0.6667, 0.3527], ["N", 0.3333, 1.0, 0.3527], ["N", 0.1667, 0.1667, 0.3527], ["N", 0.3333, 0.5, 0.3527], ["N", 0.5, 0.8333, 0.3527], ["N", 0.5, 0.3333, 0.3527], ["N", 0.6667, 0.6667, 0.3527], ["N", 0.8333, 1.0, 0.3527], ["N", 0.6667, 0.1667, 0.3527], ["N", 0.8333, 0.5, 0.3527], ["N", 0.0, 0.8333, 0.3527], ["N", 1.0, 0.3333, 0.3527], ["H", 0.3333, 1.0, 0.3315], ["H", 0.1667, 0.1667, 0.3315], ["H", 0.3333, 0.5, 0.3315], ["H", 0.5, 0.8333, 0.3315], ["H", 0.6667, 0.6667, 0.3315], ["H", 0.6667, 0.1667, 0.3315], ["H", 0.8333, 0.5, 0.3315], ["H", 0.0, 0.8333, 0.3315], ["H", 1.0, 0.3333, 0.3315], ["Ga", 0.0028, 0.5024, 0.0077], ["Ga", 0.1721, 0.8309, 1.0], ["Ga", 0.9948, 0.0009, 0.9991], ["Ga", 0.1682, 0.3348, 0.009], ["Ga", 0.3232, 0.6511, 0.9988], ["Ga", 0.333, 0.1627, 0.9978], ["Ga", 0.4973, 0.494, 0.9999], ["Ga", 0.6619, 0.8288, 0.9951], ["Ga", 0.5039, 0.0015, 0.9974], ["Ga", 0.6643, 0.3312, 0.9981], ["Ga", 0.8412, 0.6717, 0.9962], ["Ga", 0.8371, 0.1724, 0.9985], ["N", 0.1688, 0.6659, 0.0153], ["N", 0.337, 0.0005, 0.0127], ["N", 0.1663, 0.1655, 0.0133], ["N", 0.336, 0.4986, 0.0156], ["N", 0.4941, 0.8259, 0.0107], ["N", 0.4982, 0.3281, 0.013], ["N", 0.6692, 0.6655, 0.0109], ["N", 0.8266, 0.999, 0.0119], ["N", 0.6696, 0.1682, 0.0125], ["N", 0.8336, 0.5011, 0.0123], ["N", 0.0043, 0.8366, 0.0122], ["N", 0.001, 0.3344, 0.0154], ["Ga", 0.1692, 0.6689, 0.055], ["Ga", 0.3349, 0.0006, 0.0529], ["Ga", 0.167, 0.1636, 0.0542], ["Ga", 0.3363, 0.5027, 0.0552], ["Ga", 0.5002, 0.8331, 0.0518], ["Ga", 0.4994, 0.3321, 0.0531], ["Ga", 0.6678, 0.6679, 0.052], ["Ga", 0.831, 0.9989, 0.0525], ["Ga", 0.6663, 0.1664, 0.0527], ["Ga", 0.8304, 0.5004, 0.0536], ["Ga", 0.0002, 0.8332, 0.0527], ["Ga", 0.9979, 0.3317, 0.0559], ["N", 0.0, 0.5, 0.067], ["N", 0.1667, 0.8333, 0.067], ["N", 0.0, 0.0, 0.067], ["N", 0.1667, 0.3333, 0.067], ["N", 0.3333, 0.6667, 0.067], ["N", 0.3333, 0.1667, 0.067], ["N", 0.5, 0.5, 0.067], ["N", 0.6667, 0.8333, 0.067], ["N", 0.5, 0.0, 0.067], ["N", 0.6667, 0.3333, 0.067], ["N", 0.8333, 0.6667, 0.067], ["N", 0.8333, 0.1667, 0.067], ["Ga", 0.0, 0.5, 0.1076], ["Ga", 0.1667, 0.8333, 0.1076], ["Ga", 0.0, 0.0, 0.1076], ["Ga", 0.1667, 0.3333, 0.1076], ["Ga", 0.3333, 0.6667, 0.1076], ["Ga", 0.3333, 0.1667, 0.1076], ["Ga", 0.5, 0.5, 0.1076], ["Ga", 0.6667, 0.8333, 0.1076], ["Ga", 0.5, 0.0, 0.1076], ["Ga", 0.6667, 0.3333, 0.1076], ["Ga", 0.8333, 0.6667, 0.1076], ["Ga", 0.8333, 0.1667, 0.1076], ["N", 0.1667, 0.6667, 0.1208], ["N", 0.3333, 1.0, 0.1208], ["N", 0.1667, 0.1667, 0.1208], ["N", 0.3333, 0.5, 0.1208], ["N", 0.5, 0.8333, 0.1208], ["N", 0.5, 0.3333, 0.1208], ["N", 0.6667, 0.6667, 0.1208], ["N", 0.8333, 1.0, 0.1208], ["N", 0.6667, 0.1667, 0.1208], ["N", 0.8333, 0.5, 0.1208], ["N", 0.0, 0.8333, 0.1208], ["N", 1.0, 0.3333, 0.1208], ["Ga", 0.1667, 0.6667, 0.1614], ["Ga", 0.3333, 1.0, 0.1614], ["Ga", 0.1667, 0.1667, 0.1614], ["Ga", 0.3333, 0.5, 0.1614], ["Ga", 0.5, 0.8333, 0.1614], ["Ga", 0.5, 0.3333, 0.1614], ["Ga", 0.6667, 0.6667, 0.1614], ["Ga", 0.8333, 1.0, 0.1614], ["Ga", 0.6667, 0.1667, 0.1614], ["Ga", 0.8333, 0.5, 0.1614], ["Ga", 0.0, 0.8333, 0.1614], ["Ga", 1.0, 0.3333, 0.1614], ["N", 0.0, 0.5, 0.1746], ["N", 0.1667, 0.8333, 0.1746], ["N", 0.0, 0.0, 0.1746], ["N", 0.1667, 0.3333, 0.1746], ["N", 0.3333, 0.6667, 0.1746], ["N", 0.3333, 0.1667, 0.1746], ["N", 0.5, 0.5, 0.1746], ["N", 0.6667, 0.8333, 0.1746], ["N", 0.5, 0.0, 0.1746], ["N", 0.6667, 0.3333, 0.1746], ["N", 0.8333, 0.6667, 0.1746], ["N", 0.8333, 0.1667, 0.1746], ["Ga", 0.0, 0.5, 0.2151], ["Ga", 0.1667, 0.8333, 0.2151], ["Ga", 0.0, 0.0, 0.2151], ["Ga", 0.1667, 0.3333, 0.2151], ["Ga", 0.3333, 0.6667, 0.2151], ["Ga", 0.3333, 0.1667, 0.2151], ["Ga", 0.5, 0.5, 0.2151], ["Ga", 0.6667, 0.8333, 0.2151], ["Ga", 0.5, 0.0, 0.2151], ["Ga", 0.6667, 0.3333, 0.2151], ["Ga", 0.8333, 0.6667, 0.2151], ["Ga", 0.8333, 0.1667, 0.2151], ["N", 0.1667, 0.6667, 0.2284], ["N", 0.3333, 1.0, 0.2284], ["N", 0.1667, 0.1667, 0.2284], ["N", 0.3333, 0.5, 0.2284], ["N", 0.5, 0.8333, 0.2284], ["N", 0.5, 0.3333, 0.2284], ["N", 0.6667, 0.6667, 0.2284], ["N", 0.8333, 1.0, 0.2284], ["N", 0.6667, 0.1667, 0.2284], ["N", 0.8333, 0.5, 0.2284], ["N", 0.0, 0.8333, 0.2284], ["N", 1.0, 0.3333, 0.2284], ["H", 0.3333, 1.0, 0.2495], ["H", 0.1667, 0.1667, 0.2495], ["H", 0.3333, 0.5, 0.2495], ["H", 0.5, 0.8333, 0.2495], ["H", 0.6667, 0.6667, 0.2495], ["H", 0.6667, 0.1667, 0.2495], ["H", 0.8333, 0.5, 0.2495], ["H", 0.0, 0.8333, 0.2495], ["H", 1.0, 0.3333, 0.2495], ["O", 0.2732, 0.0925, 0.7274], ["O", 0.8923, 0.2328, 0.9628], ["La", 0.8711, 0.4088, 0.9339], ["La", 0.4311, 0.8494, 0.7817], ["La", 0.7159, 0.1642, 0.7668], ["O", 0.7701, 0.9927, 0.8765], ["O", 0.9919, 0.9057, 0.6846], ["La", 0.8236, 0.7868, 0.6521], ["O", 0.6689, 0.79, 0.6176], ["O", 0.3153, 0.9577, 0.9161], ["O", 0.0251, 0.8424, 0.8903], ["O", 0.7268, 0.2537, 0.8145], ["O", 0.1317, 0.7978, 0.6226], ["O", 0.3458, 0.4529, 0.6961], ["O", 0.3818, 0.5265, 0.8463], ["O", 0.6667, 0.1424, 0.6791], ["La", 0.5723, 0.9039, 0.6433], ["O", 0.3046, 0.148, 0.96], ["O", 0.0887, 0.6829, 0.8444], ["O", 0.5624, 0.7516, 0.8059], ["La", 0.6434, 0.5917, 0.9347], ["O", 0.9426, 0.3322, 0.7579], ["O", 0.7302, 0.4699, 0.9077], ["La", 0.4532, 0.6695, 0.7159], ["O", 0.8339, 0.0365, 0.7705], ["O", 0.5726, 0.9299, 0.737], ["O", 0.4135, 0.8972, 0.831], ["La", 0.8774, 0.3655, 0.7034], ["O", 0.9112, 0.6688, 0.7884], ["O", 0.471, 0.3371, 0.809], ["La", 0.3494, 0.4032, 0.6476], ["La", 0.1517, 0.498, 0.8527], ["La", 0.0296, 0.2137, 0.7949], ["La", 0.1916, 0.6704, 0.656], ["La", 0.4686, 0.1345, 0.828], ["La", 0.1053, 0.8503, 0.8095], ["La", 0.0844, 0.5642, 0.7672], ["O", 0.585, 0.5363, 0.7623], ["O", 0.9667, 0.9598, 0.8145], ["O", 0.7169, 0.5418, 0.8404], ["O", 0.3597, 0.7368, 0.8886], ["O", 0.2064, 0.8142, 0.7698], ["O", 0.7816, 0.9589, 0.6651], ["O", 0.3656, 0.231, 0.6188], ["La", 0.5098, 0.1842, 0.9252], ["O", 0.3523, 0.6777, 0.6229], ["O", 0.1545, 0.4693, 0.8052], ["La", 0.5073, 0.4256, 0.8673], ["O", 0.2308, 0.2865, 0.7676], ["O", 0.4556, 0.4692, 0.9635], ["O", 0.9742, 0.5953, 0.7251], ["La", 0.3738, 0.795, 0.9384], ["La", 0.2649, 0.8764, 0.8722], ["La", 0.4546, 0.0251, 0.7034], ["La", 0.82, 0.0412, 0.9318], ["O", 0.3256, 0.6301, 0.7581], ["O", 0.6721, 0.4965, 0.6051], ["O", 0.9968, 0.9948, 0.6227], ["La", 0.2416, 0.3001, 0.9397], ["O", 0.1811, 0.2119, 0.667], ["La", 0.2073, 0.0202, 0.651], ["O", 0.8698, 0.8176, 0.7399], ["O", 0.421, 0.7889, 0.6811], ["O", 0.5476, 0.1949, 0.8726], ["La", 0.1798, 0.2465, 0.7149], ["O", 0.6656, 0.7034, 0.6955], ["O", 0.4734, 0.0861, 0.7791], ["O", 0.9549, 0.1871, 0.7037], ["O", 0.656, 0.8226, 0.9566], ["O", 0.1843, 0.8028, 0.9633], ["La", 0.3932, 0.5093, 0.7955], ["O", 0.0135, 0.2443, 0.8452], ["O", 0.0364, 0.4414, 0.6684], ["O", 0.2646, 0.5864, 0.9635], ["La", 0.9652, 0.1917, 0.6506], ["O", 0.7983, 0.1826, 0.6195], ["La", 0.7823, 0.8146, 0.7849], ["La", 0.6207, 0.2681, 0.6466], ["O", 0.2256, 0.0326, 0.844], ["O", 0.7413, 0.1944, 0.9144], ["La", 0.5475, 0.7742, 0.8593], ["La", 0.7999, 0.9546, 0.7136], ["La", 0.7829, 0.2117, 0.8664], ["O", 0.1609, 0.3502, 0.6198], ["O", 0.0563, 0.1358, 0.9101], ["La", 0.7198, 0.461, 0.7984], ["O", 0.4895, 0.0314, 0.6203], ["O", 0.8631, 0.6804, 0.9584], ["O", 0.9579, 0.4417, 0.8846], ["O", 0.4097, 0.3378, 0.9104], ["La", 0.4279, 0.2505, 0.7596], ["La", 0.0876, 0.8493, 0.7235], ["La", 0.0149, 0.0443, 0.8651], ["O", 0.9939, 0.023, 0.962], ["La", 0.0928, 0.9114, 0.9372], ["O", 0.5185, 0.0094, 0.9597], ["La", 0.8846, 0.6145, 0.8735], ["La", 0.7313, 0.5654, 0.7215], ["O", 0.7422, 0.4531, 0.6798], ["O", 0.6693, 0.3475, 0.9606], ["O", 0.6165, 0.6468, 0.8881], ["O", 0.2292, 0.8682, 0.6844], ["O", 0.429, 0.1693, 0.6721], ["O", 0.6611, 0.3219, 0.7423]]}, "definitions": "The barrier for holes is the channel's valence edge less the insulator's, and that for electrons is the insulator's conduction edge less the channel's. By our own rule, the glass's valence edge passes over one filled level for every 20 anions, which in oxides usually puts it 0.2 to 0.7 eV under the highest, and with nitrogen can put it further. Its conduction edge passes over up to as many empty levels that are spread over fewer than ten atoms.", "notes_on_the_results": {"known_limit": "Against 12 measured cases on GaN and SiC, ten of this method's conduction edges were within about 0.8 eV, as often high as low. MgO's was about 3 eV too low, and that of an oxide of Al and Ti 1.5 eV too high. So a change in the barrier for electrons between insulators was no better than predicting none. "}, "run_times": ["r²SCAN and HSE06 on the channel's crystal (4 atoms): 11 s on 16 vCPUs (Intel Xeon).", "melt, quench and vibrations of the glass with PET-MAD, 6 runs (90 atoms): 837 to 2,904 s each on 4 vCPUs (AMD EPYC, Intel Xeon).", "r²SCAN relaxation of the glass in the DFT code, 6 runs (90 atoms): 275 to 450 s each on 16 vCPUs (AMD EPYC, Intel Xeon).", "levels of the glass in the DFT code, once with HSE06 and twice with dielectric-dependent PBE0, 6 runs (90 atoms): 260 to 976 s each on 16 vCPUs (AMD EPYC, Intel Xeon).", "melt and quench of the insulator on the channel with PET-MAD, 10 runs (272 atoms): 720 to 1,676 s each on 16 vCPUs (AMD EPYC, Intel Xeon).", "r²SCAN relaxation of the stack in the DFT code, 10 runs (362 atoms): 580 to 2,329 s each on 16 vCPUs (AMD EPYC, Intel Xeon)."]}